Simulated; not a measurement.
{"formula": "NaNi(SO4)F·2H2O", "space_group": "P2_1/m", "property": "effective masses", "method": {"name": "r²SCAN+U without spin–orbit coupling or phonons, as the bare bands' conductivity masses, averaged over each edge's carriers at 300 K", "program": "The DFT code and BoltzTraP2 26.3.1"}, "notes": ["A carrier's mass is the harmonic mean over directions.", "The distance to the next band is the least at one k-point, among the states within 0.1 eV of the edge.", "The moments are held in their order, which a real crystal may have lost at 300 K. Another order, even of nearly the same energy, can halve or double a heavy mass.", "Values are capped at 50 mₑ. A heavier mass is only rough, and the interpolation's noise can make it far too light.", "These masses can depend strongly on the U, and with the same U two codes differed by a quarter in one of our tests. Real carriers in such a crystal may hop as small polarons, which are left out.", "Coordinates of k are in the reciprocal axes of the conventional cell.", "The remaining notes are on the crystal's structure and ground state.", "In our tests on oxides of divalent Mn or Ni, the gap in r²SCAN with a U was mostly too narrow, by up to 1.8 eV.", "r²SCAN+U can choose the wrong magnetic order, or give one to a crystal that really has none."], "caution": "Some of these results are doubtful; see the notes after them.", "structure": {"cell": {"a": 5.662, "b": 7.239, "c": 7.125, "beta": 114.01}, "sites": [["Na", "2e", 0.3818, 0.25, 0.8109], ["Ni", "2a", 0, 0, 0], ["H", "4f", 0.2922, 0.5915, 0.375], ["H", "4f", 0.42, 0.0722, 0.3058], ["S", "2e", 0.8546, 0.25, 0.304], ["O", "2e", 0.1214, 0.25, 0.4551], ["O", "2e", 0.6715, 0.25, 0.4089], ["O", "4f", 0.2062, 0.5827, 0.8296], ["O", "4f", 0.3288, 0.5454, 0.2609], ["F", "2e", 0.1352, 0.25, 0.9867]], "relaxed_in": "r²SCAN+U (U = 2.4 eV on Ni)", "starting_structure": "a calculated one from the Materials Project"}, "values": {"electron_mass_mₑ": 50, "electron_masses_by_direction_mₑ": {"at 7° from the normal to the ab plane": 23, "at 7° from a": "over 50", "along b": "over 50"}, "electron_density_of_states_mass_mₑ": 21, "effective_density_of_conduction_states_at_300_K_per_cm3": 2.3e+21, "conduction_bottom_at": "zone-boundary point k = (0.5, 0.5, −0.5)", "distance_to_the_next_conduction_band_of_its_spin_eV": 0.14, "hole_mass_mₑ": 6.8, "hole_masses_by_direction_mₑ": {"along b": 4.7, "at 2° from c": 5.0, "at 2° from the normal to the bc plane": 32}, "hole_density_of_states_mass_mₑ": 6.6, "effective_density_of_valence_states_at_300_K_per_cm3": 4.2e+20, "valence_top_at": "zone-boundary point k = (0.5, 0, 0)", "distance_to_the_next_valence_band_of_its_spin_eV": 0.03}, "ground_state": {"method": "r²SCAN+U", "program": "dft", "energy_above_hull_meV_per_atom": 0, "magnetic_order": "antiferromagnetic"}, "notes_on_the_results": {"notes": ["Electrons, whose edge lies at the zone-boundary point k = (0.5, 0.5, −0.5): 23.4 mₑ at 7° from the normal to the ab plane, 87 at 7° from a and 160 along b, with a harmonic mean of 49.5. Their density-of-states mass, with all bands and valleys, is 20.6 mₑ. At the edge's own wavevector, the next band of its spin lies 0.20 eV higher. Among the states within 0.1 eV of the edge, that vertical distance falls to about 0.14 eV."], "on_the_method": {"known_error": "We have no test on magnets or on bands as narrow as its electrons' and holes', whose masses depend strongly on the functional and the U, and whose real carriers often hop as small polarons."}}, "run_times": {"this_property": ["r²SCAN+U single point with band energies, 5 runs (28 atoms, 168 k-points, spin-polarised): from 28 s (bands at 1 k-point) to 62 s (bands at 320 k-points) on 16 vCPUs (AMD EPYC), summing to 4.0 min.", "BoltzTraP2, band interpolation and Boltzmann transport (28 atoms, 14 bands, 366 irreducible k-points): 9 s on 4 vCPUs (AMD EPYC).", "Together these used 64 vCPU-minutes."]}}